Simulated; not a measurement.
{"formula": "LuNbO4", "space_group": "C2/c", "property": "point defect", "of": {"defect": "Nb on Lu's site"}, "method": {"name": "r²SCAN supercell at one k-point, searched from several starting structures in PBEsol, relaxed in VASP, given its energies by single points in our DFT code, corrected for its size, and set against HSE06's band edges", "program": "VASP 6.6.1 for the supercells' structures, with our DFT code for their energies, our DFT code for the band edges and the permittivity, our DFT code for the search for higher spins, and pydefect 0.10.1 for the correction", "known_error": "This sort of defect wasn't checked systematically, but donors' levels deeper than 0.1 eV were 0.4 eV from measured ones on average, and anion vacancies' 0.6 eV; formation energies were 0.5 eV off for Schottky and Frenkel pairs, nearly all in halides, and a like calculation of neutral oxygen vacancies was 0.8 eV off. All those tests but the oxygen vacancies' had VASP's energies for the supercells, and not our DFT code's. For those energies the cells weren't relaxed again in our DFT code, which would usually change the energies only slightly. A capture's relaxation and emission peak are more sensitive to that."}, "notes": ["Charges from +2 to −2 were calculated, in a supercell of 60 atoms whose images lie 9.7 Å apart. There, at one mean-value k-point, away from Γ, VASP relaxed 17 defect structures with PBEsol, and then, with r²SCAN, the best at each charge that the defect held. A relaxation stops, often at its first step in the second functional, once it is predicted to gain under 4 meV more in the first or 8 meV in the second, and that gain is counted. One that runs out of steps may have up to 50 meV left. The size correction (after Kumagai and Oba) uses a static permittivity of 14 to 30 by axis.", "Where Nb has a partly filled d or f shell, its levels are less sure, since r²SCAN misplaces such a shell.", "The remaining notes are on the crystal's structure and ground state.", "In a wide-gap oxide of Ti, V, Nb, Ta, Mo or W, the gap in r²SCAN is typically 0 to 15% below the measured edge of absorption, by our tests."], "caution": "Some of these results are doubtful; see the notes after them.", "structure": {"cell": {"a": 7.014, "b": 10.833, "c": 5.054, "beta": 132.17}, "sites": [["Lu", "4e", 0, 0.1282, 0.25], ["Nb", "4e", 0, 0.6097, 0.25], ["O", "8f", 0.1651, 0.2881, 0.6631], ["O", "8f", 0.2499, 0.0324, 0.793]], "relaxed_in": "r²SCAN", "starting_structure": "a calculated one from the Materials Project"}, "values": {"host_band_gap_eV": 5.23, "stable_charges": [2, 1, 0], "further_charges_may_be_stable": true, "transition_levels": [{"charges": "+2/+1", "above_valence_band_eV": 3.33, "below_conduction_band_eV": 1.9}, {"charges": "+1/0", "above_valence_band_eV": 4.16, "below_conduction_band_eV": 1.07}], "formation_energy_with_fermi_level_at_valence_band_top_eV": {"+2": -6.32, "+1": -3.0, "0": 1.17}, "formation_energy_with_fermi_level_in_mid_gap_eV": -1.1, "growth_for_these_energies": {"favours_the_defect": "most", "chemical_potentials_from_elements_at_0_K_eV": {"Nb": -0.73, "Lu": -4.53}, "in_equilibrium_with": ["solid NbO₂ from the Materials Project"]}, "opposite_growth": {"chemical_potentials_from_elements_at_0_K_eV": {"Nb": -8.15, "Lu": -8.0}, "in_equilibrium_with": ["O₂ gas at 1000 K and 1 bar", "solid Lu₂O₃ from the Materials Project"], "adds_to_formation_energy_eV": 3.95}, "unpaired_electrons": {"+2": 0, "+1": 1, "0": 2}, "capture_of_a_carrier": {"charge_before": 1, "captures": "hole", "zero_phonon_line_eV": 3.33, "relaxation_energy_eV": 0.82, "mean_phonon_energy_meV": 74, "huang_rhys_factor": 11.1, "classical_barrier_to_nonradiative_capture_eV": 1.92, "emission_peak_if_radiative_eV": 2.51, "emission_width_at_300_K_eV": 0.61}}, "ground_state": {"method": "r²SCAN", "program": "our DFT code", "energy_above_hull_meV_per_atom": 0, "magnetic_order": "none"}, "notes_on_the_results": {"notes": ["Aligned by the mean electrostatic potential, HSE06's valence-band top lies 0.73 eV below r²SCAN's, and its conduction-band bottom 0.45 eV above r²SCAN's, whose gap is 4.04 eV with the supercell's settings. Unless it is said below, a deep level stays put while those edges move, so its depth changes by that edge's shift.", "The formation energies and levels are from single points in our DFT code with r²SCAN, at the same k-point, on the structures that VASP relaxed: the perfect cell's and the defect's at charges of +2, +1, 0, −1 and −2. The elements' energies are our DFT code's too, as the chemical potentials are. The structures, the spins, the orbitals that decide which states count and the relaxation that follows a capture are VASP's. So are r²SCAN's own gap and band edges above, and the energy by which the perfect crystal traps a carrier, which therefore compares only roughly with the energies here.", "At a charge of +2, it has 8 O at 2.05 to 2.27 Å, where Lu had 8 O at 2.27 to 2.37 Å. At a charge of +1, with one unpaired electron and 87% of the atoms' spin on one Nb, it has 8 O at 2.16 to 2.25 Å, where Lu had 8 O at 2.27 to 2.37 Å. At a charge of 0, with two unpaired electrons and 75% of the atoms' spin on one Nb, it has 8 O at 2.20 to 2.34 Å, where Lu had 8 O at 2.27 to 2.37 Å. At a charge of −2, with four unpaired electrons and 82% of the atoms' spin on three Nb, it has 8 O at 2.11 to 2.49 Å, where Lu had 8 O at 2.27 to 2.37 Å.", "Where a closed shell's last filled and first empty orbitals lay close in energy and were at least partly localised, our DFT code relaxed it in r²SCAN both without spin and as a triplet. For the charge of −2, where they lay 0.11 eV apart, the triplet was then relaxed in VASP too, and there it lies 0.82 eV lower than the closed shell once the spread carriers have moved with the band edges (0.37 eV lower before), and so takes its place. The same test on that triplet gave a quintet, which was then relaxed in VASP too, and there it lies 0.65 eV lower than the triplet once the spread carriers have moved with the band edges (0.20 eV lower before), and so takes its place. No state with opposed spins and no net moment was sought.", "At a charge of +1 the defect can capture a hole from the valence-band top, which frees 3.33 eV. The atoms then move, by 1.7 amu^½ Å in mass-weighted distance, and give 0.82 eV to phonons, so the emission peaks at 2.51 eV. Of that relaxation, 0.38 eV is the correction for the cell's size, mostly for the ions' polarisation beyond it. The motion and its forces are only those within the cell. By the forces that set off that motion, the phonons' mean energy is 74 meV, and so the Huang–Rhys factor is 11. That makes the band 0.58 eV wide at half its height in the cold, and 0.61 eV at 300 K. The two states' parabolas cross 1.9 eV up, which is the classical barrier to capture without light. Any error in HSE06's gap passes into these energies. Stiff modes rule the phonons' mean energy, so the Huang–Rhys factor is a lower bound. The hole is taken from its band's edge, though by this method it first traps itself in this crystal, by 0.30 eV, which would lower the zero-phonon line by as much. In our tests in GaN, this method's emission peaks were 0.15 to 0.9 eV too low.", "At a charge of −2, but for the move of the conduction-band bottom to HSE06's, electrons are bound hardly more deeply than in the perfect crystal, if at all, and may lie on the host. So that charge isn't counted. Whether a charge more negative than 0 is stable isn't known, since that turns on an energy that this method can't give.", "These numbers aren't settled, and are only for information. With the Fermi level at the valence-band top, the formation energy came out at 6.04 eV at a charge of −1 and 10.73 eV at −2. Counted from the valence-band top, the runs put the level (0/−2) at 4.78 eV.", "O₂ is taken as no richer than at 1000 K and 1 bar, and all else is at 0 K. With the Fermi level less than 3.16 eV above the valence-band top its energy is below zero, so it would form until it had pushed the Fermi level back.", "Each charge's spin was chosen in PBEsol, unless a triplet was run as above, and at a k-point that splits degenerate levels, so a higher one may be the true one. Places off the site weren't searched at a charge of +2, and so small an ion may lie lower at one. Only the nearest neighbours are listed, so longer bonds may be left out. In such a compound of Nb, HSE06's gap may be too wide as well as too narrow, and the levels' depths err with it. The edges' error also passes into the formation energies of charged states, and of those with a shallow or localised carrier."]}, "run_times": {"this_property": ["Our DFT code, r²SCAN single point, 7 runs: from 7 s (12 atoms, 75 k-points) to 94 s (60 atoms, 1 k-point, spin-polarised, charged cell) on 4 vCPUs, summing to 5.2 min.", "Our DFT code, HSE06 single point with band energies (12 atoms, 45 k-points, bands at 6 k-points): 54 s on 16 vCPUs (AMD EPYC).", "Our DFT code, r²SCAN single point with band energies (12 atoms, 128 k-points, bands at 4 k-points): 8 s on 4 vCPUs (AMD EPYC).", "Our DFT code, r²SCAN DFPT Γ-point phonons, permittivity and Born charges with their ground state (12 atoms, 75 k-points, further k-points of its own for the field's response): 22 s on 16 vCPUs (AMD EPYC).", "pydefect, finite-size charge corrections, 21 runs: 2 to 4 s each on 4 vCPUs, summing to 55 s.", "Our DFT code, r²SCAN relaxation of a supercell's atoms, to compare its spins, 4 runs (60 atoms, 1 k-point): from 3.0 min (4 steps) to 8.7 min (spin-polarised, 6 steps) on 4 vCPUs (Intel Xeon), summing to 27 min.", "Its runs, timed or not, include those on the perfect crystal, and any on an element, but not those behind its hull of competing phases."]}}